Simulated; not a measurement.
{"formula": "VRh", "space_group": "Cmmm", "property": "a calculation that gave no result", "of": {"calculation": "the phonons' Boltzmann equation", "settings": {"functional": "r2SCAN", "temperature": 300, "grain": 100}}, "method": {"name": "the phonons' Boltzmann equation, for the crystal as relaxed in r²SCAN", "program": "dft"}, "caution": "The crystal's structure or ground state is in some doubt; see the notes after the results.", "structure": {"cell": {"a": 5.744, "b": 6.7, "c": 2.793}, "sites": [["V", "4g", 0.2054, 0, 0], ["Rh", "4j", 0, 0.2836, 0.5]], "relaxed_in": "r²SCAN", "starting_structure": "a calculated one from the Materials Project"}, "ground_state": {"method": "r²SCAN", "program": "dft", "energy_above_hull_meV_per_atom": 0, "magnetic_order": "antiferromagnetic", "kind_of_order_is_decided_in_this_method": false}, "notes_on_the_results": {"notes": ["The conductivity isn't settled, since in 2 of the first 2 pairs of displaced supercells the electrons settled with other magnetic moments than the crystal's at rest. The supercells have other k-points and another smearing than the ground state, which can change a metal's moments too.", "The remaining notes are on the crystal's structure and ground state.", "The magnetic order is undecided, since the lowest states are too close to rank with confidence. DFT often gives a metal weak moments that the real one lacks, so this one's may not be real."]}, "run_times": {"this_calculation": ["Drawing of randomly displaced supercells: 1 s on 4 vCPUs (AMD EPYC).", "r²SCAN single point, 2 runs (32 atoms, 54 k-points, spin-polarised): 3.8 to 9.1 min each on 16 vCPUs.", "r²SCAN single point, 2 runs (32 atoms, 48 k-points, spin-polarised): 7.7 to 8.7 min each on 32 vCPUs (AMD EPYC).", "r²SCAN single point, with its SCF unconverged, 2 runs (32 atoms, 48 k-points, spin-polarised): 8.3 to 11 min each on 16 vCPUs (AMD EPYC).", "Together these used 17 vCPU-hours."]}}